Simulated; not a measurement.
{"formula": "NiSiSe3", "space_group": "C2/m", "property": "Bader charges", "method": {"name": "r²SCAN+rVV10, with Bader's analysis of the density", "program": "our DFT code", "known_error": "In our tests on over 100 crystals, our DFT code's and VASP's mean charges of an element differed by 0.01 e in the median, and by about 0.3 e at most, in perchlorates, where our DFT code's match a calculation with all the electrons."}, "notes": ["Sites are numbered by element in the order of the structure's list, and are given only where an element's atoms differ by 0.05 e or more.", "A Bader charge is not an oxidation state: in a salt it's usually smaller, and in an alloy it also counts how the atoms share the space.", "Our own script averages the atoms' charges, and gives any maximum of the density on a bond between two like atoms of a non-metal or metalloid to those atoms."], "caution": "The crystal's structure or ground state is in some doubt; see the notes after the results.", "structure": {"cell": {"a": 14.608, "b": 3.471, "c": 9.263, "beta": 104.57}, "sites": [["Ni", "4i", 0.1121, 0, 0.4678], ["Si", "4i", 0.414, 0, 0.2052], ["Se", "4i", 0.1286, 0, 0.9575], ["Se", "4i", 0.3215, 0, 0.3716], ["Se", "4i", 0.425, 0, 0.703]], "relaxed_in": "r²SCAN+rVV10", "starting_structure": "a calculated one from the Alexandria database"}, "values": {"mean_charges_e": {"Ni": 0.41, "Si": 2.15, "Se": -0.86}, "charges_of_unlike_sites_e": {"Se1": -1.1, "Se2": -0.74, "Se3": -0.73}, "mean_basin_volumes_Å3": {"Ni": 14.1, "Si": 8.6, "Se": 30.3}}, "ground_state": {"method": "r²SCAN+rVV10", "program": "our DFT code", "energy_above_hull_meV_per_atom": 56, "magnetic_order": "none"}, "notes_on_the_results": {"notes": ["The remaining notes are on the crystal's structure and ground state.", "The crystal's relaxation moved far from the starting structure.", "At its size, the gap in r²SCAN+rVV10 is typically 20 to 40% too narrow, by our tests, and can be under half the real one."]}, "run_times": {"this_property": ["Our DFT code, r²SCAN+rVV10 single point with Bader charges (10 atoms, 180 k-points): 14 s on 16 vCPUs (AMD EPYC)."]}}